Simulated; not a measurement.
{"formula": "BeSO4", "space_group": "I-4", "property": "electronic permittivity and Born charges", "method": {"name": "HSE06 perturbation theory, with the ions held, on the structure from r²SCAN", "program": "dft", "known_error": "In our tests of HSE06 on 19 crystals without moments, the electronic permittivity was typically 2% from the measured one, and at worst 35% too low."}, "notes": ["The indices and the reflectance, at normal incidence, hold well below the gap and above the vibrations, and the polarisability is by Clausius and Mossotti's relation. A single permittivity is a mean over directions, and the single index and the reflectance follow from the mean electronic permittivity. The principal indices are listed lowest first, and the birefringence is their spread.", "Tensors have x along a and y in the plane of a and b, and a Born tensor is that of the atom at its site's listed position, with a row for each direction of the field.", "The structure's stability wasn't tested in HSE06.", "The remaining notes are on the crystal's structure and ground state.", "The gap in r²SCAN is typically 20 to 30% too narrow, by our tests."], "structure": {"cell": {"a": 4.494, "c": 6.913}, "sites": [["Be", "2a", 0, 0, 0], ["S", "2c", 0, 0.5, 0.25], ["O", "8g", 0.1371, 0.2665, 0.13]], "relaxed_in": "r²SCAN", "starting_structure": "a measured one from the Crystallography Open Database"}, "values": {"electronic_permittivity": 2.31, "refractive_index": 1.52, "principal_refractive_indices": [1.517, 1.517, 1.524], "birefringence": 0.007, "reflectance_below_the_gap": 0.042, "electronic_polarisability_Å3_per_formula_unit": 5.06, "electronic_permittivity_tensor": [[2.3, 0, 0], [0, 2.3, 0], [0, 0, 2.32]], "born_charges_e": [{"site": "Be", "mean": 2.12, "tensor": [[2.08, -0.41, 0], [0.41, 2.08, 0], [0, 0, 2.21]]}, {"site": "S", "mean": 3.77, "tensor": [[3.74, 0.38, 0], [-0.38, 3.74, 0], [0, 0, 3.81]]}, {"site": "O", "mean": -1.47, "tensor": [[-1.01, 0.17, 0.13], [0.16, -1.91, -0.81], [0.12, -0.8, -1.51]]}]}, "ground_state": {"method": "r²SCAN", "program": "dft", "energy_above_hull_meV_per_atom": 0, "magnetic_order": "none"}, "run_times": {"this_property": ["HSE06 single point (6 atoms, 4×4×4 k-mesh): 6 s on 16 vCPUs (AMD EPYC).", "HSE06 DFPT permittivity and Born charges with their ground state (6 atoms, 4×4×4 k-mesh, further k-points of its own for the field's response): 12 s on 16 vCPUs (AMD EPYC).", "Together these used 4.8 vCPU-minutes."]}}